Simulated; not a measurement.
{"formula": "Ta2V3Mn", "space_group": "R-3m", "property": "plasma frequency and Fermi velocity", "method": {"name": "r²SCAN", "program": "The DFT code and BoltzTraP2 26.3.1", "known_error": "In our tests on 28 metals, its plasma frequencies missed the measured ones by 13% in the median and were mostly too high, most of all in the magnets Fe and FeSn, at 1.7 and 2.6 times the measured."}, "notes": ["BoltzTraP2 interpolated the bands from 264 irreducible k-points. The sums over the Fermi surface are at 300 K, without spin–orbit coupling. The plasma frequency is Drude's, unscreened. All electrons are taken to have one mean free path λ, which isn't calculated. Correlations that make electrons heavier are left out."], "values": {"plasma_frequency_eV": 3.89, "rms_fermi_velocity_1e5_m_per_s": 4.59, "resistivity_times_mean_free_path_1e-16_ohm_m2": 15.7, "lowest_plasma_frequency_eV": 3.7, "highest_plasma_frequency_eV": 4.26, "resistivity_times_mean_free_path_along_best_axis_1e-16_ohm_m2": 12.8, "resistivity_times_mean_free_path_along_worst_axis_1e-16_ohm_m2": 17.8}, "structure": {"cell": {"a": 5.017, "c": 11.906}, "sites": [["Ta", "6c", 0, 0, 0.3746], ["V", "9d", 0.5, 0, 0.5], ["Mn", "3a", 0, 0, 0]], "relaxed_in": "r²SCAN", "starting_structure": "a calculated one from the Materials Project"}, "ground_state": {"method": "r²SCAN", "program": "dft", "energy_above_hull_meV_per_atom": 0, "magnetic_order": "none"}, "notes_on_the_results": {"notes": ["The plasma frequency is 3.70 eV in the ab plane and 4.26 along c, with a root mean square of 3.89. On their own k-mesh, these sums have 0.40 states per eV and atom at the Fermi level.", "The resistivity times λ is 17.8 × 10⁻¹⁶ Ω m² in the ab plane and 12.8 along c, with a harmonic mean of 15.7."]}, "run_times": {"this_property": ["r²SCAN single point with band energies, 3 runs (6 atoms, 8×8×8 k-mesh): from 13 s (bands at 111 k-points) to 20 s (bands at 264 k-points) on 4 vCPUs (AMD EPYC), summing to 52 s.", "BoltzTraP2, band interpolation and Boltzmann transport, 2 runs (6 atoms, 4 bands): 5 s (111 irreducible k-points) and 5 s (264 irreducible k-points) on 4 vCPUs (Intel Xeon).", "Together these used 4.1 vCPU-minutes."]}}